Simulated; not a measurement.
{"material": "SnSe₂ on MgAl₂S₄", "family": "stacked monolayers of unlike semiconductors", "design": {"first": "MgAl2S4", "second": "SnSe2"}, "what": "The band offsets of one monolayer on another. The barrier for an electron is the second sheet's conduction edge less the first's, and for a hole the first's valence edge less the second's. Where a sheet's two faces are of different elements, the one named last faces the other sheet. A polar sheet's free structure may be given either way up. No sheet's stability was tested. Structures are Cartesian, in Å.", "method": "Each free sheet is relaxed in r²SCAN+rVV10 within its structure type, after a rough relaxation in PBEsol. Its band edges against the vacuum are HSE06's, with r²SCAN's shift by spin–orbit coupling. A slightly strained common cell, relaxed in r²SCAN+rVV10, adds the dipole that joining makes. It stands for a twisted or incommensurate stack, on which the spacing and binding depend. The sheets' mixing of states and screening of each other are left out, as are excitons, and an alloy is one ordered cell. All is in VASP, without spin polarisation.", "check_against_measurements": {"summary": "No barrier for electrons was scored against a measurement in this family. Five between dichalcogenides of Mo, W or Pt were missed by 0.07 eV on average (Baranowski 2017, Li 2021, Catanzaro 2023, Zhao 2024, Zhang 2025). The one that was found for another sheet, from MoS₂ into BN, is converted from two measurements for holes that disagree (Xing 2020, Huberich 2026), and the calculation is 1.3 eV under their mean. The barrier for holes failed its check, mostly through doubtful measurements that it missed by up to 2.8 eV, as from WSe₂ into SnS₂ (Zribi 2019). It was 0.4 to 0.5 eV too small into BN from three dichalcogenides (Ulstrup 2019, Sushko 2020, Magorrian 2022), and 0.4 too large from MoSe₂ into PbI₂ (Xiao 2020). From WS₂ into GaS it is 0.97 eV, against 0.58 for stoichiometric GaS and 0.92 for a sulphur-poor film (Lu 2021). The least change below is a guess from those misses. No binding energy was checked.", "properties": {"barrier for electrons": {"bar": "unchecked", "least_change_taken_as_resolved": "0.6 eV"}}, "failed": {"barrier for holes": "an error in a change of 1.12 eV, against a bar of 0.35 and 1.07 for predicting no change, mostly through three doubtful measurements among nine"}}, "caution": "Some of these results are doubtful; see the notes after them.", "first": {"name": "MgAl2S4", "formula": "MgAl2S4", "structure_type": "octahedra between two planes of tetrahedra", "edges_against_the_facing_vacuum_eV": {"r2SCAN": {"valence": -5.553, "conduction": -3.004}, "HSE06": {"valence": -5.929, "conduction": -2.881}, "HSE06_with_spin_orbit_shift": {"valence": -5.899, "conduction": -2.881}}, "edges_in_this_cell's_zone": ["Γ", "M"], "gap_eV": 3.018, "least_direct_gap_eV": 3.237, "vacuum_rise_from_far_to_facing_side_eV": -0.0, "before_relaxing": {"symbols": ["Mg", "S", "Al", "S", "Al", "S", "S"], "cell": [[3.715232, 0.0, 0.0], [-1.857616, 3.217485, 0.0], [0.0, 0.0, 23.038373]], "positions": [[0.0, 0.0, 11.519186], [-0.0, 2.14499, 10.138035], [-0.0, 2.14499, 7.967679], [1.857616, 1.072495, 12.900337], [1.857616, 1.072495, 15.070693], [0.0, 0.0, 7.0], [0.0, 0.0, 16.038372]]}, "relaxed": {"symbols": ["Mg", "S", "Al", "S", "Al", "S", "S"], "cell": [[3.6778, 0.0, 0.0], [-1.8389, 3.185068, 0.0], [0.0, 0.0, 22.991426]], "positions": [[0.0, 0.0, 11.495713], [-0.0, 2.123379, 10.111002], [-0.0, 2.123379, 7.956874], [1.8389, 1.061689, 12.880424], [1.8389, 1.061689, 15.034552], [0.0, 0.0, 7.0], [0.0, 0.0, 15.991426]]}}, "second": {"name": "SnSe2", "formula": "SnSe2", "structure_type": "octahedra, like CdI₂", "edges_against_the_facing_vacuum_eV": {"r2SCAN": {"valence": -6.34, "conduction": -5.214}, "HSE06": {"valence": -6.574, "conduction": -5.08}, "HSE06_with_spin_orbit_shift": {"valence": -6.52, "conduction": -5.068}}, "edges_in_this_cell's_zone": ["Γ", "M"], "gap_eV": 1.452, "least_direct_gap_eV": 1.83, "vacuum_rise_from_far_to_facing_side_eV": -0.0, "before_relaxing": {"symbols": ["Se", "Sn", "Se"], "cell": [[3.7037, 0.0, 0.0], [-1.85185, 3.207498, 0.0], [0.0, 0.0, 16.922763]], "positions": [[-0.0, 2.138332, 7.0], [0.0, 0.0, 8.461381], [1.85185, 1.069166, 9.922763]]}, "relaxed": {"symbols": ["Se", "Sn", "Se"], "cell": [[3.819432, 0.0, 0.0], [-1.909716, 3.307725, 0.0], [0.0, 0.0, 17.158352]], "positions": [[-0.0, 2.20515, 7.0], [-0.0, 0.0, 8.579176], [1.909716, 1.102575, 10.158352]]}}, "alignment": "type II, with electrons in SnSe₂ and holes in MgAl₂S₄, 0.89 eV apart", "barriers_from_first_into_second_eV": {"electron": -2.126, "hole": 0.559}, "stack": {"principal_strains": [[0.0194, 0.0194], [-0.0184, -0.0184]], "spacing_A": 3.574, "rigid_binding_meV_per_A2": 12.21, "rise_of_second_sheet_by_the_dipole_eV": 0.061, "before_relaxing": {"symbols": ["Mg", "S", "Al", "S", "Al", "S", "S", "Mg", "S", "Al", "S", "Al", "S", "S", "Mg", "S", "Al", "S", "Al", "S", "S", "Mg", "S", "Al", "S", "Al", "S", "S", "Mg", "S", "Al", "S", "Al", "S", "S", "Mg", "S", "Al", "S", "Al", "S", "S", "Mg", "S", "Al", "S", "Al", "S", "S", "Se", "Sn", "Se", "Se", "Sn", "Se", "Se", "Sn", "Se", "Se", "Sn", "Se", "Se", "Sn", "Se", "Se", "Sn", "Se", "Se", "Sn", "Se"], "cell": [[9.919675, 0.0, 0.0], [4.959838, 8.59069, 0.0], [0.0, 0.0, 29.488778]], "positions": [[8.502579, 7.363449, 11.495713], [9.919676, 5.727127, 10.111002], [9.919676, 5.727127, 7.956874], [7.79403, 5.318047, 12.880424], [7.79403, 5.318047, 15.034552], [8.502579, 7.363449, 7.0], [8.502579, 7.363449, 15.991426], [12.04532, 6.136207, 11.495713], [3.542742, 4.499885, 10.111002], [3.542742, 4.499885, 7.956874], [11.336772, 4.090805, 12.880424], [11.336772, 4.090805, 15.034552], [12.04532, 6.136207, 7.0], [12.04532, 6.136207, 15.991426], [5.668386, 4.908966, 11.495713], [7.085483, 3.272644, 10.111002], [7.085483, 3.272644, 7.956874], [4.959837, 2.863564, 12.880424], [4.959837, 2.863564, 15.034552], [5.668386, 4.908966, 7.0], [5.668386, 4.908966, 15.991426], [9.211127, 3.681724, 11.495713], [10.628224, 2.045402, 10.111002], [10.628224, 2.045402, 7.956874], [8.502579, 1.636322, 12.880424], [8.502579, 1.636322, 15.034552], [9.211127, 3.681724, 7.0], [9.211127, 3.681724, 15.991426], [2.834193, 2.454483, 11.495713], [4.25129, 0.818161, 10.111002], [4.25129, 0.818161, 7.956874], [2.125644, 0.409081, 12.880424], [2.125644, 0.409081, 15.034552], [2.834193, 2.454483, 7.0], [2.834193, 2.454483, 15.991426], [6.376934, 1.227241, 11.495713], [12.753869, 8.18161, 10.111002], [12.753869, 8.18161, 7.956874], [10.628223, 7.77253, 12.880424], [10.628223, 7.77253, 15.034552], [6.376934, 1.227241, 7.0], [6.376934, 1.227241, 15.991426], [0.0, 0.0, 11.495713], [6.376935, 6.954368, 10.111002], [6.376935, 6.954368, 7.956874], [4.251289, 6.545288, 12.880424], [4.251289, 6.545288, 15.034552], [0.0, 0.0, 7.0], [0.0, 0.0, 15.991426], [12.35532, 5.488046, 22.488778], [11.646772, 7.533449, 20.909602], [10.229675, 5.897127, 19.330426], [8.812579, 4.260805, 22.488778], [8.104031, 6.306207, 20.909602], [6.686934, 4.669885, 19.330426], [1.727097, 1.806322, 22.488778], [10.938224, 3.851724, 20.909602], [9.521127, 2.215402, 19.330426], [5.269838, 3.033563, 22.488778], [4.56129, 5.078966, 20.909602], [3.144193, 3.442644, 19.330426], [8.10403, 0.57908, 22.488778], [7.395482, 2.624483, 20.909602], [5.978386, 0.988161, 19.330426], [9.521127, 7.942529, 22.488778], [3.852741, 1.397241, 20.909602], [7.395483, 8.35161, 19.330426], [5.978386, 6.715288, 22.488778], [0.31, 0.17, 20.909602], [13.772417, 7.124368, 19.330426]]}, "relaxed": {"symbols": ["Mg", "S", "Al", "S", "Al", "S", "S", "Mg", "S", "Al", "S", "Al", "S", "S", "Mg", "S", "Al", "S", "Al", "S", "S", "Mg", "S", "Al", "S", "Al", "S", "S", "Mg", "S", "Al", "S", "Al", "S", "S", "Mg", "S", "Al", "S", "Al", "S", "S", "Mg", "S", "Al", "S", "Al", "S", "S", "Se", "Sn", "Se", "Se", "Sn", "Se", "Se", "Sn", "Se", "Se", "Sn", "Se", "Se", "Sn", "Se", "Se", "Sn", "Se", "Se", "Sn", "Se"], "cell": [[9.919675, 0.0, 0.0], [4.959838, 8.59069, 0.0], [0.0, 0.0, 29.687585]], "positions": [[8.512417, 7.362992, 11.458282], [9.919739, 5.726959, 10.083968], [9.919954, 5.726793, 7.92363], [7.790568, 5.323048, 12.825299], [7.792235, 5.317874, 14.984508], [8.5015, 7.362613, 7.003105], [8.505824, 7.358469, 15.909244], [12.04066, 6.125868, 11.459425], [3.546502, 4.503866, 10.084511], [3.544595, 4.500054, 7.924366], [11.333117, 4.08515, 12.828009], [11.336325, 4.089958, 14.987708], [12.045999, 6.137508, 7.00314], [12.046788, 6.135843, 15.914838], [5.666951, 4.898149, 11.456688], [7.087353, 3.267298, 10.084421], [7.085611, 3.270978, 7.924223], [4.959002, 2.864125, 12.819892], [4.956578, 2.863914, 14.978541], [5.669098, 4.9084, 7.000553], [5.658397, 4.910569, 15.898919], [9.205638, 3.69233, 11.458619], [10.636448, 2.05542, 10.08741], [10.630777, 2.045251, 7.928032], [8.506533, 1.642166, 12.817992], [8.512518, 1.639818, 14.976381], [9.212531, 3.680468, 7.002455], [9.210067, 3.685251, 15.911877], [2.844424, 2.458977, 11.456778], [4.245671, 0.819266, 10.084318], [4.250702, 0.818684, 7.924319], [2.1252, 0.403176, 12.817552], [2.125763, 0.400168, 14.976061], [2.834741, 2.454563, 7.0], [2.833311, 2.443713, 15.899796], [6.367352, 1.234413, 11.456452], [12.743361, 8.184007, 10.088035], [12.753317, 8.183368, 7.928812], [10.634451, 7.769846, 12.821579], [10.630387, 7.766779, 14.980414], [6.376964, 1.227019, 7.000184], [6.382493, 1.229707, 15.882408], [9.908585, 0.014221, 11.434432], [6.376506, 6.949386, 10.090036], [6.376379, 6.952282, 7.930985], [4.248222, 6.551053, 12.818394], [4.246269, 6.550779, 14.977278], [4.960147, 8.590542, 7.004583], [0.002559, 0.00209, 15.910649], [12.353346, 5.489875, 22.683842], [11.646705, 7.528627, 21.081798], [10.225188, 5.895703, 19.470461], [8.81814, 4.259506, 22.686391], [8.105392, 6.306174, 21.078562], [6.69883, 4.663536, 19.481464], [1.725724, 1.809634, 22.682366], [10.937169, 3.853707, 21.080442], [9.522641, 2.210963, 19.473532], [5.272858, 3.037188, 22.687585], [4.561657, 5.079723, 21.079772], [3.149041, 3.452397, 19.482845], [8.106751, 0.574605, 22.682018], [7.399146, 2.62384, 21.089142], [5.970348, 0.984346, 19.493353], [9.516646, 7.936002, 22.685958], [3.851524, 1.396774, 21.091008], [7.392257, 8.357767, 19.474796], [5.978471, 6.715943, 22.677747], [0.309792, 0.170474, 21.071771], [13.771293, 7.121512, 19.470256]]}}, "notes_on_the_results": {"warnings": ["One barrier is too near zero for this method to settle the type of alignment."]}, "run_times": ["r²SCAN+rVV10 relaxation of a free sheet in VASP, on 9×9 k-points (7 atoms): 466 s on 16 vCPUs (AMD EPYC).", "r²SCAN and HSE06 bands of a free sheet in VASP, on 12×12 k-points, 2 runs (3 to 7 atoms): 139 to 626 s each on 16 vCPUs (AMD EPYC, Intel Xeon).", "r²SCAN bands of a free sheet with spin–orbit coupling in VASP, on 24×24 k-points, 2 runs (3 to 7 atoms): 206 to 370 s each on 16 vCPUs (AMD EPYC).", "r²SCAN+rVV10 relaxation of a free sheet in VASP, on 8×8 k-points (3 atoms): 211 s on 16 vCPUs (AMD EPYC).", "r²SCAN+rVV10 search for the stack's spacing in VASP, on 3×3 k-points (70 atoms): 2,781 s on 16 vCPUs (AMD EPYC).", "r²SCAN+rVV10 relaxation of the stack in VASP, on 3×3 k-points, 2 runs (70 atoms): 1,809 to 3,485 s each on 16 vCPUs (AMD EPYC).", "r²SCAN+rVV10 energy and dipole of the stack in VASP, on 3×3 k-points (70 atoms): 1,166 s on 16 vCPUs (Intel Xeon).", "r²SCAN+rVV10 energy and dipole of the stack's lower sheet in VASP, on 3×3 k-points (49 atoms): 788 s on 16 vCPUs (AMD EPYC).", "r²SCAN+rVV10 energy and dipole of the stack's upper sheet in VASP, on 3×3 k-points (21 atoms): 392 s on 16 vCPUs (Intel Xeon)."]}